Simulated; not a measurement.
{"series": "Permittivity and gap: perovskite SrZrO₃ with 1 Ga for Zr in 8 formula units, made neutral, in the lowest arrangement found, stress-free", "what_changes": "what makes it neutral", "about": "These values are gathered from the members' own records, and the series may have further members that aren't given here. A pair of members is compared in the methods that have both. The methods disagree on it if two put it in opposite orders, each by more than any stated margin, and it's otherwise too close to tell if one is within that margin. Signs are counted likewise. A percentage is null where the mean size is within the margin. Agreement between methods doesn't show that they're right.", "quantities": [{"quantity": "1000 over the mean static permittivity", "methods_and_checks": ["DFT in VASP at 0 K, in small ordered cells, from structures that the learned potential PET-MAD proposed. Each functional has its own relaxations. A ferroelectric cell's permittivity is that of one frozen domain. So a dopant or strain that makes it more polar can lower it here, and yet raise it at room temperature, by bringing the Curie point nearer. No such permittivity has a check against measurements. Of the checks against measurements that bear on such cells, r²SCAN+rVV10 passed 2 and missed 1, as the members' records say. It missed the check of changes with doping and alloying. A doped cell is one arrangement in one shape of cell, either of which can decide the sign of a change."], "members": [{"member": "1 F for O", "note": "By formal charges, its ions' shifts give a polarisation in µC/cm² of 1.5 in r²SCAN+rVV10, 1.4 in PBEsol and 1.6 in the LDA. Its own record lists a doubt.", "r²SCAN+rVV10": 32.1, "PBEsol": 29.8, "LDA": 33.1}, {"member": "1 Ta for Zr", "note": "As the cell repeats, its added Ta and Ga atoms form endless rows of sites under 4 Å apart.", "r²SCAN+rVV10": 26.7, "PBEsol": 24.8, "LDA": 28.3}, {"member": "1 interstitial H", "note": "By formal charges, its ions' shifts give a polarisation in µC/cm² of 1.1 in r²SCAN+rVV10, 1.4 in PBEsol and 1.6 in the LDA. Its own record lists a doubt.", "r²SCAN+rVV10": 31.1, "PBEsol": 28.8, "LDA": 32.2}], "agreement": {"margin": 0.4, "all methods": {"on_each_member's_sign": {"agree": 3, "disagree": 0}, "on_each_pair's_order": {"agree": 3, "disagree": 0}}, "PBEsol against r²SCAN+rVV10": {"on_each_member's_sign": {"agree": 3, "disagree": 0}, "on_each_pair's_order": {"agree": 3, "disagree": 0}, "mean_difference": -2.17, "mean_absolute_difference_as_percent_of_the_mean_size": 7.2, "mean_absolute_difference_in_changes_between_members_as_percent_of_their_mean_size": 7.4}, "LDA against r²SCAN+rVV10": {"on_each_member's_sign": {"agree": 3, "disagree": 0}, "on_each_pair's_order": {"agree": 3, "disagree": 0}, "mean_difference": 1.23, "mean_absolute_difference_as_percent_of_the_mean_size": 4.1, "mean_absolute_difference_in_changes_between_members_as_percent_of_their_mean_size": 11.1}}}, {"quantity": "the permittivity between fields of ±1 MV/cm along the most polarisable axis", "methods_and_checks": ["DFT in VASP at 0 K, in small ordered cells, from structures that the learned potential PET-MAD proposed. Each functional has its own relaxations. For such cells it has no check against measurements. A doped cell is one arrangement in one shape of cell, either of which can decide the sign of a change."], "members": [{"member": "1 F for O", "note": "Its own record lists a doubt.", "r²SCAN+rVV10": 34.3, "PBEsol": 38.0, "LDA": 33.9}, {"member": "1 Ta for Zr", "note": "As the cell repeats, its added Ta and Ga atoms form endless rows of sites under 4 Å apart.", "r²SCAN+rVV10": 42.7, "PBEsol": 44.4, "LDA": 38.8}, {"member": "1 interstitial H", "note": "Its own record lists a doubt.", "r²SCAN+rVV10": 35.7, "PBEsol": 39.4, "LDA": 35.1}], "agreement": {"margin": 1.2, "all methods": {"on_each_member's_sign": {"agree": 3, "disagree": 0}, "on_each_pair's_order": {"agree": 2, "disagree": 0, "too_close_to_tell": 1}}, "PBEsol against r²SCAN+rVV10": {"on_each_member's_sign": {"agree": 3, "disagree": 0}, "on_each_pair's_order": {"agree": 3, "disagree": 0}, "mean_difference": 3.03, "mean_absolute_difference_as_percent_of_the_mean_size": 8.1, "mean_absolute_difference_in_changes_between_members_as_percent_of_their_mean_size": 23.8}, "LDA against r²SCAN+rVV10": {"on_each_member's_sign": {"agree": 3, "disagree": 0}, "on_each_pair's_order": {"agree": 2, "disagree": 0, "too_close_to_tell": 1}, "mean_difference": -1.63, "mean_absolute_difference_as_percent_of_the_mean_size": 4.3, "mean_absolute_difference_in_changes_between_members_as_percent_of_their_mean_size": 41.7}}}, {"quantity": "the gap, in eV", "methods_and_checks": ["DFT in VASP at 0 K, in small ordered cells, from structures that the learned potential PET-MAD proposed. Each functional has its own relaxations, but for the hybrids and any G₀W₀, which are on the r²SCAN+rVV10 structures. Of the checks against measurements that bear on such cells, HSE06 passed 1 and missed none, as the members' records say. A doped cell is one arrangement in one shape of cell, either of which can decide the sign of a change."], "members": [{"member": "1 F for O", "note": "Its own record lists a doubt.", "r²SCAN+rVV10": 4.25, "PBEsol": 3.73, "LDA": 3.79, "HSE06": 5.32, "dielectric-dependent hybrid": 5.81}, {"member": "1 Ta for Zr", "note": "As the cell repeats, its added Ta and Ga atoms form endless rows of sites under 4 Å apart.", "r²SCAN+rVV10": 3.82, "PBEsol": 3.35, "LDA": 3.37, "HSE06": 4.87, "dielectric-dependent hybrid": 5.3}, {"member": "1 interstitial H", "note": "Its own record lists a doubt.", "r²SCAN+rVV10": 4.24, "PBEsol": 3.74, "LDA": 3.79, "HSE06": 5.31, "dielectric-dependent hybrid": 5.77}], "agreement": {"margin": 0.02, "all methods": {"on_each_member's_sign": {"agree": 3, "disagree": 0}, "on_each_pair's_order": {"agree": 2, "disagree": 0, "too_close_to_tell": 1}}, "PBEsol against r²SCAN+rVV10": {"on_each_member's_sign": {"agree": 3, "disagree": 0}, "on_each_pair's_order": {"agree": 2, "disagree": 0, "too_close_to_tell": 1}, "mean_difference": -0.497, "mean_absolute_difference_as_percent_of_the_mean_size": 12.1, "mean_absolute_difference_in_changes_between_members_as_percent_of_their_mean_size": 11.6}, "LDA against r²SCAN+rVV10": {"on_each_member's_sign": {"agree": 3, "disagree": 0}, "on_each_pair's_order": {"agree": 2, "disagree": 0, "too_close_to_tell": 1}, "mean_difference": -0.453, "mean_absolute_difference_as_percent_of_the_mean_size": 11.0, "mean_absolute_difference_in_changes_between_members_as_percent_of_their_mean_size": 2.3}, "HSE06 against r²SCAN+rVV10": {"on_each_member's_sign": {"agree": 3, "disagree": 0}, "on_each_pair's_order": {"agree": 2, "disagree": 0, "too_close_to_tell": 1}, "mean_difference": 1.06, "mean_absolute_difference_as_percent_of_the_mean_size": 25.9, "mean_absolute_difference_in_changes_between_members_as_percent_of_their_mean_size": 4.7}, "dielectric-dependent hybrid against r²SCAN+rVV10": {"on_each_member's_sign": {"agree": 3, "disagree": 0}, "on_each_pair's_order": {"agree": 2, "disagree": 0, "too_close_to_tell": 1}, "mean_difference": 1.52, "mean_absolute_difference_as_percent_of_the_mean_size": 37.1, "mean_absolute_difference_in_changes_between_members_as_percent_of_their_mean_size": 18.6}}}]}